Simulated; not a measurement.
{"formula": "YRh3C", "space_group": "Pm-3m", "property": "optical response and colour of a metal", "method": {"name": "r²SCAN", "program": "dft", "known_error": "In our tests on 21 metals, its reflectance near 633 nm missed the measured one by 4 percentage points in the median, but by 19 to 28 in copper, TiN and AuAl₂, and in an earlier test by 38 in VN."}, "notes": ["The spectrum is that of independent particles, without local fields or spin–orbit coupling. The free electrons' damping isn't calculated, but taken as 0.1 eV. The transitions between bands are smeared by 0.1 eV, and their lifetimes, which would smooth peaks and dips, are left out.", "A reflectance is a flat surface's at normal incidence, and the colour is that of its mirror reflection in daylight. They and ε are means over polarisations. The film is free-standing and has that mean ε, and the sunlight is AM1.5G. The sphere is far smaller than the wavelength, and a value for a range is a mean over photon energy.", "The lowest plasmon is taken as the first energy at which ε₁ rises through zero with an ε₂ under 2, or under 5 if that zero is sharp. The strongest peak of energy loss can lie far higher."], "values": {"unscreened_plasma_energy_of_free_electrons_eV": 1.97, "lowest_plasmon_eV": 7.62, "interband_onset_eV": null, "reflectance_percent": {"450 nm": 52, "550 nm": 57, "633 nm": 51, "650 nm": 50}, "permittivity_at_633_nm": {"ε1": 16, "ε2": 23}, "interband_ε2": {"0.5 eV": 19, "0.75 eV": 22, "1 eV": 27, "1.25 eV": 30, "1.5 eV": 24, "2 eV": 24, "3 eV": 16, "5 eV": 12}, "colour_CIELAB": {"L*": 80, "a*": -6, "b*": 2, "C*": 6}, "sunlight_absorbed_by_an_opaque_piece_percent": 47, "daylight_through_a_10_nm_film_percent": 15, "absorption_of_a_small_sphere_in_water_um2_per_um3": {"400 to 700 nm": 11, "700 to 1350 nm": 3.6}, "mean_interband_ε2_from_800_to_2500_nm": 25}, "structure": {"cell": {"a": 4.151}, "sites": [["Y", "1a", 0, 0, 0], ["Rh", "3c", 0, 0.5, 0.5], ["C", "1b", 0.5, 0.5, 0.5]], "relaxed_in": "r²SCAN", "starting_structure": "a calculated one from the Materials Project"}, "ground_state": {"method": "r²SCAN", "program": "dft", "energy_above_hull_meV_per_atom": 8, "magnetic_order": "none"}, "notes_on_the_results": {"notes": ["The mean ε₁ first rises through zero at 0.26 eV, but with an ε₂ of 34 that is too damped to count as a plasmon. The lowest zero that is sharp, or has little loss, is the plasmon at 7.62 eV.", "Up to 8 eV, the mean ε₂ of the transitions between bands has local peaks of 32 at 1.2 eV, 31 at 2.3 eV, 16 at 4.5 eV and 8.6 at 5.9 eV. It is already over 1 at 0.3 eV, the lowest energy that is looked at, so no onset is given. A clear window, in which it stays under 1 just above the plasmon, is looked for only where the plasmon lies under 5 eV.", "Between 0.5 and 5 eV, a small sphere of it in water absorbs with its most prominent peak at 3.44 eV, where its cross-section for each volume is 31 μm² per μm³ and ε is 0.63 + 10i. By 5 eV that cross-section has risen further, to 44. The sphere's plasmon needs ε₁ near −3.5 and a small ε₂."]}, "run_times": {"this_property": ["r²SCAN single point with independent-particle optics (5 atoms, 864 k-points, 43 empty bands): 54 s on 4 vCPUs (AMD EPYC)."]}}